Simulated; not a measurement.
{"subject": "Diffusion of one S adatom on monolayer MoS₂", "series": ["Adatoms on monolayer MoS₂, in which the adatom changes", "S adatoms on free-standing monolayers, in which the monolayer changes"], "substrate": "The cell has Mo₁₆S₃₂ and one adatom, in 12.69 × 12.69 Å at 60°, and is 18.6 Å high. The sheet is free-standing, with no atom held, and its unstrained r²SCAN+rVV10 lattice constant is 3.172 Å. The clean slab was relaxed in each semilocal method, also from one random shake, which found nothing lower by over 0.02 eV.", "method": {"r²SCAN+rVV10": "Plane-wave PAW in the DFT code, with a cutoff of 450 eV (the middle of a smooth one), 2 × 2 k-points centred on Γ, Gaussian smearing of 0.01 eV extrapolated to zero, and a dipole correction. Spin is collinear, with a free moment. Each site and saddle is converged to 0.03 eV/Å on DFT's own forces, and each saddle's DFT curvature along its path is negative or nearly zero, unless a doubt says otherwise. Forces had an SCF tolerance of 1e-6 eV an atom, which is looser than the default. Each energy had the default, and the program's search for lower electronic states.", "rev-vdW-DF2": "Converged in the same way at its own lattice constant (-0.1%), with a cutoff of 420 eV. r²SCAN+rVV10's points didn't give its barriers, so it had a search of its own, from those paths.", "PBEsol": "Converged in the same way at its own lattice constant (-1.0%), with a cutoff of 420 eV. r²SCAN+rVV10's points didn't give its barriers, so it had a search of its own, from those paths.", "HSE06+D3(BJ)": "Single points on r²SCAN+rVV10's structures, at 420 eV, with the search for lower electronic states. D3 has its published weights, under which its coefficients can jump along a path, so the barriers are HSE06's without it. Only each route's highest saddle was repeated.", "search": "The learned potential PET-MAD-S v1.6.0, corrected to this case's 52 r²SCAN+rVV10 points, proposed the structures. From 6 unlike places it found 2 sites and traced 2 paths between sites. Exchange with the surface's atoms isn't covered. Every energy here is DFT's, but which sites a saddle joins, and the stability of each point in other directions, rest on that corrected potential.", "left_out": "The energies have no zero-point or thermal part, and no spin–orbit coupling. The cell is neutral, and the surface has no defects but those named."}, "known_errors": ["Against 87 measured barriers on flat faces, mostly of metals, r²SCAN+rVV10's median error is 26% (0.08 eV), more often too high than too low, which misses our mark of 20%. Between cases that share an adatom or a substrate and differ by over 0.1 eV, it has the right order in 169 of 186 pairs, with a mean error of 47% of the mean difference. The measurements have errors too, and those of different laboratories sometimes differ severalfold. Only 9 of them aren't on metals (Ge(001), Si(001), TiO2(110), graphene), and there the median error is 31% (0.09 eV), or 26% in PBEsol.", "Against 26 measured adsorption energies of metal atoms, nearly all on metals, r²SCAN+rVV10's median error is 26% (0.53 eV; always guessing the measured median gives 15%), and it binds too strongly in 21. That misses our mark of 10%.", "A harder search from other starts, begun on another potential, was made for 10 random cases of this sort. It changed 1 of 8 barriers by over 0.03 eV (+0.03 eV), and 1 more had a value in only one of the searches. Rearranged structures are only met by chance, and it met one over 0.1 eV below the usual search's lowest in none of those cases. In one its lowest site was 0.4 eV (15%) higher.", "In 5 random cases on sheets, a wider cell changed barriers by a mean of 0.01 eV (2% of their mean size) and at most 0.02 eV, and adsorption energies by a mean of 0.03 eV (1% of their mean size) and at most 0.08 eV. In 1 case the larger cell gave no barrier."], "meanings": "An adsorption energy is from the clean slab and the free atom, and is negative where the atom binds. A barrier for hopping is the highest saddle on the lowest route that was found from the adatom's lowest site to a copy of it, less that site's energy. A structure counts as rearranged, and not as a site, if an atom of the slab has left its place, or if the adatom lies over 2 Å below where it would touch the slab from above (by covalent radii).", "energies_eV": {"adsorption energy": {"r²SCAN+rVV10": -2.025, "rev-vdW-DF2": -2.114, "PBEsol": -2.331, "HSE06+D3(BJ)": -2.076}}, "not_found": ["r²SCAN+rVV10 has no barrier for hopping in the easiest direction, as it didn't converge on a saddle at the top of the path.", "rev-vdW-DF2 has no barrier for hopping in the easiest direction, as it didn't converge on a saddle at the top of the path.", "PBEsol has no barrier for hopping in the easiest direction, as it didn't converge on a saddle at the top of the path."], "agreement_between_methods": ["The adsorption energy spans 0.306 eV among these 4 methods, or 14% of their mean size.", "They agree on the sign of each energy that more than one of them gives."], "sites_and_saddles_in_r²SCAN+rVV10": {"lowest site": {"place": "the site above S", "nearest_neighbours_A": "1 S at 1.93", "height_over_the_clean_slab's_outermost_atom_A": 1.88, "most_displaced_atom_of_the_slab": "S, by 0.05 Å", "adatom's_Bader_charge_e": -0.12, "adatom's_Hirshfeld_moment_muB": 0.0, "highest_filled_and_lowest_empty_level_at_the_sampled_k_points_from_the_vacuum_eV": {"r²SCAN+rVV10": [-6.36, -4.4], "HSE06+D3(BJ)": [-6.62, -4.24]}, "atoms_around_the_adatom_A": "S 0.00 0.00 0.00; S 0.00 0.00 -1.93; S -3.17 0.00 -1.88; S -1.58 2.75 -1.88; S -1.59 -2.74 -1.88; S 1.59 -2.74 -1.88; S 1.58 2.75 -1.88; S 3.17 0.00 -1.88; Mo -1.61 -0.93 -3.45; Mo 0.00 1.86 -3.45; Mo 1.62 -0.93 -3.45"}}, "in_the_other_searches": {"rev-vdW-DF2": {"lowest site": {"place": "the site above S", "nearest_neighbours_A": "1 S at 1.95", "size_of_the_adatom's_moment_muB": 0.0}}, "PBEsol": {"lowest site": {"place": "the site above S", "nearest_neighbours_A": "1 S at 1.93", "size_of_the_adatom's_moment_muB": 0.0}}}, "clean_surface": {"band_edges_on_a_Γ_centred_3x3_mesh_from_the_vacuum_eV": {"r²SCAN+rVV10": [-6.16, -4.39], "HSE06+D3(BJ)": [-6.38, -4.23]}, "the_same_at_the_k_points_of_the_adatom's_runs,_which_can_miss_the_edges": {"r²SCAN+rVV10": [-6.16, -4.21], "HSE06+D3(BJ)": [-6.42, -4.01]}}, "free_atom": {"moment_muB": {"r²SCAN+rVV10": 2.0, "rev-vdW-DF2": 2.0, "PBEsol": 2.0, "HSE06+D3(BJ)": 2.0}}, "run_times": ["r²SCAN+rVV10 scan of a sheet's lattice constant in the DFT code (3 atoms): 13 s on 8 vCPUs (AMD EPYC).", "r²SCAN+rVV10 relaxation of a clean slab (48 atoms): 111 s on 16 vCPUs (AMD EPYC).", "search for sites and paths on the learned potential PET-MAD-S v1.6.0 (49 atoms): 79 s on 8 vCPUs (Intel Xeon).", "r²SCAN+rVV10 single points that steer the search in the DFT code, 5 runs (49 atoms): 65 to 476 s each on 16 vCPUs (AMD EPYC, Intel Xeon, Intel Xeon 6975P-C).", "search for sites and paths on the learned potential PET-MAD-S v1.6.0, corrected to the DFT points so far, 13 runs (49 atoms): 55 to 169 s each on 8 vCPUs (AMD EPYC, Intel Xeon).", "r²SCAN+rVV10 points that settle a minimum, and its search for lower states, in the DFT code (49 atoms): 221 s on 16 vCPUs (AMD EPYC).", "r²SCAN+rVV10 points that settle a saddle, and its search for lower states, in the DFT code, 5 runs (49 atoms): 187 to 3,579 s each on 16 vCPUs (AMD EPYC, Intel Xeon, Intel Xeon 6975P-C).", "r²SCAN+rVV10 single point of a clean slab, with the search for lower states, in the DFT code (48 atoms): 105 s on 16 vCPUs (AMD EPYC).", "r²SCAN+rVV10 states of a free atom in the DFT code (1 atoms): 236 s on 8 vCPUs (AMD EPYC).", "r²SCAN+rVV10 single point of a clean slab, for its band edges, in the DFT code (48 atoms): 6 s on one H200.", "rev-vdW-DF2 scan of a sheet's lattice constant in the DFT code (3 atoms): 16 s on 8 vCPUs (AMD EPYC).", "rev-vdW-DF2 relaxation of a clean slab, 2 runs (48 atoms): 12 to 43 s each on 16 vCPUs (AMD EPYC).", "rev-vdW-DF2 single point of a clean slab, with the search for lower states, in the DFT code (48 atoms): 37 s on 16 vCPUs (AMD EPYC).", "rev-vdW-DF2 states of a free atom in the DFT code (1 atoms): 130 s on 8 vCPUs (AMD EPYC).", "rev-vdW-DF2 points that settle a minimum, and its search for lower states, in the DFT code (49 atoms): 154 s on 16 vCPUs (Intel Xeon 6975P-C).", "rev-vdW-DF2 single points that steer the search in the DFT code, 3 runs (49 atoms): 116 to 256 s each on 16 vCPUs (Intel Xeon).", "rev-vdW-DF2 points that settle a saddle, and its search for lower states, in the DFT code, 2 runs (49 atoms): 1,792 to 2,074 s each on 16 vCPUs (AMD EPYC).", "PBEsol scan of a sheet's lattice constant in the DFT code (3 atoms): 12 s on 8 vCPUs (AMD EPYC).", "PBEsol relaxation of a clean slab, 2 runs (48 atoms): 7 to 41 s each on 16 vCPUs (AMD EPYC).", "PBEsol single point of a clean slab, with the search for lower states, in the DFT code (48 atoms): 29 s on 16 vCPUs (AMD EPYC).", "PBEsol states of a free atom in the DFT code (1 atoms): 37 s on 8 vCPUs (AMD EPYC).", "PBEsol points that settle a minimum, and its search for lower states, in the DFT code (49 atoms): 74 s on 16 vCPUs (Intel Xeon 6975P-C).", "PBEsol single points that steer the search in the DFT code, 2 runs (49 atoms): 59 to 93 s each on 16 vCPUs (AMD EPYC).", "PBEsol points that settle a saddle, and its search for lower states, in the DFT code, 2 runs (49 atoms): 157 to 642 s each on 16 vCPUs (AMD EPYC, AMD EPYC 9755).", "HSE06+D3(BJ) single point of a clean slab, with the search for lower states, in the DFT code (48 atoms): 26 s on one H100.", "HSE06+D3(BJ) states of a free atom in the DFT code (1 atoms): 141 s on 8 vCPUs (AMD EPYC 9755).", "HSE06+D3(BJ) single point of a clean slab, for its band edges, in the DFT code (48 atoms): 9 s on one H100.", "HSE06+D3(BJ) single points, with the search for lower states, in the DFT code (49 atoms): 378 s on 32 vCPUs (AMD EPYC)."]}